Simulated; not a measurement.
{"formula": "RbCuF3", "space_group": "I4/mcm", "property": "Bader charges", "method": {"name": "r²SCAN+U (U = 3 eV on Cu), with Bader's analysis of the density", "program": "our DFT code", "known_error": "In our tests on over 100 crystals, our DFT code's and VASP's mean charges of an element differed by 0.01 e in the median, and by about 0.3 e at most, in perchlorates, where our DFT code's match a calculation with all the electrons."}, "notes": ["A Bader charge is not an oxidation state: in a salt it's usually smaller, and in an alloy it also counts how the atoms share the space.", "Our own script averages the atoms' charges, and gives any maximum of the density on a bond between two like atoms of a non-metal or metalloid to those atoms.", "The remaining notes are on the crystal's structure and ground state.", "In our tests on five chlorides and bromides, the gap in r²SCAN with a U was up to 1.5 eV too narrow. We have tested no fluoride, whose gap may be several eV too narrow.", "r²SCAN+U can choose the wrong magnetic order, or give one to a crystal that really has none."], "values": {"mean_charges_e": {"Rb": 0.91, "Cu": 1.42, "F": -0.78}, "mean_basin_volumes_Å3": {"Rb": 22.1, "Cu": 9.1, "F": 13.3}}, "structure": {"cell": {"a": 5.99, "c": 7.91}, "sites": [["Rb", "4a", 0, 0, 0.25], ["Cu", "4d", 0, 0.5, 0], ["F", "4b", 0, 0.5, 0.25], ["F", "8h", 0.2221, 0.7221, 0]], "relaxed_in": "r²SCAN+U (U = 3 eV on Cu)", "starting_structure": "a calculated one from the Materials Project"}, "ground_state": {"method": "r²SCAN+U", "program": "our DFT code", "energy_above_hull_meV_per_atom": 0, "magnetic_order": "antiferromagnetic"}, "run_times": {"this_property": ["Our DFT code, r²SCAN+U single point with Bader charges (20 atoms, 150 k-points, spin-polarised): 25 s on 16 vCPUs (AMD EPYC)."]}}